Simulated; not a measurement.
{"formula": "Y3Ga5O12", "space_group": "Ia-3d", "property": "point defect", "of": {"defect": "O vacancy"}, "method": {"name": "HSE06 supercell at one k-point, with the atoms held where r²SCAN left them after a search in PBEsol, and corrected for its size", "program": "VASP 6.6.1, with our DFT code for the band gap and the permittivities, and pydefect 0.10.1 for the correction", "known_error": "Seven anion vacancies' levels were 0.5 eV from measured ones on average."}, "notes": ["Charges from +2 to 0 were calculated, in a supercell of 80 atoms whose images lie 10.6 Å apart. There, at one mean-value k-point, away from Γ, VASP relaxed seven defect structures with PBEsol, and then, with r²SCAN, the best at each charge that the defect held. A relaxation stops, often at its first step in the second functional, once it is predicted to gain under 4 meV more in the first or 8 meV in the second, and that gain is counted. One that runs out of steps may have up to 50 meV left. The size correction (after Kumagai and Oba) uses a static permittivity of 12.5.", "The remaining notes are on the crystal's structure and ground state.", "The gap in r²SCAN is typically 20 to 30% too narrow, by our tests."], "caution": "Some of these results are doubtful; see the notes after them.", "values": {"host_band_gap_eV": 5.35, "stable_charges": [2, 1, 0], "further_charges_may_be_stable": true, "transition_levels": [{"charges": "+2/+1", "above_valence_band_eV": 2.96, "below_conduction_band_eV": 2.39}, {"charges": "+1/0", "above_valence_band_eV": 3.07, "below_conduction_band_eV": 2.28}]}, "structure": {"cell": {"a": 12.282}, "sites": [["Y", "24c", 0.125, 0, 0.25], ["Ga", "16a", 0, 0, 0], ["Ga", "24d", 0.375, 0, 0.25], ["O", "96h", 0.0276, 0.0552, 0.6499]], "relaxed_in": "r²SCAN", "starting_structure": "a measured one from the Crystallography Open Database"}, "ground_state": {"method": "r²SCAN", "program": "our DFT code", "energy_above_hull_meV_per_atom": 0, "magnetic_order": "none"}, "notes_on_the_results": {"notes": ["VASP then ran HSE06 on three of the defect's structures and on the perfect cell, with the atoms held. Those are the states that were stable in r²SCAN or might become so, and the hybrid hasn't tested any other charge. The valence-band top is the perfect cell's highest level, moved by r²SCAN's step from its k-point to the true top, and the gap of 5.3 eV is HSE06's by our DFT code.", "As the Fermi level rises through the gap, the defect's charge goes from +2 to +1, then 0. (+2/+1) lies 2.96 eV above the valence-band top and 2.39 eV below the conduction-band bottom. (+1/0) lies 3.07 eV above the valence-band top and 2.28 eV below the conduction-band bottom. No negative state was found to be stable in the gap.", "Counting from the valence-band top, the study from r²SCAN's energies, in the same gap, has (+2/+1) at 2.80 eV; (+1/0) at 3.02 eV.", "At a charge of +2, its 2 nearest Ga (at first 1.84 to 1.99 Å away) move by 0.2 to 0.5 Å outwards. At a charge of +1, with one unpaired electron and 40% of the atoms' spin on one Ga, its 2 nearest Ga (at first 1.84 to 1.99 Å away) move by up to 0.2 Å outwards and 0.1 Å inwards. At a charge of 0, its 2 nearest Ga (at first 1.84 to 1.99 Å away) move by up to 0.3 Å inwards.", "No run was made at a negative charge, since the search stops where PBEsol shows no level of the defect's own for more electrons, so such a state isn't ruled out.", "The charge +1 is stable by only 0.05 eV, which is within this method's error, so it may not be stable at all. HSE06 often makes so wide a gap too narrow, by a few tenths of an eV or, in the widest, by over 2 eV, so levels may lie further from one edge or both than is given, and one just inside the true gap may be missed."]}, "run_times": {"this_property": ["Our DFT code, r²SCAN single point (80 atoms, 3×3×3 k-mesh): 10 s on 16 vCPUs (AMD EPYC).", "Our DFT code, HSE06 single point (80 atoms, 2×2×2 k-mesh): 2.6 min on 32 vCPUs (AMD EPYC).", "Our DFT code, r²SCAN single point with band energies (80 atoms, 3×3×3 k-mesh, bands at 4 k-points): 16 s on 16 vCPUs (AMD EPYC).", "Our DFT code, r²SCAN DFPT Γ-point phonons, permittivity and Born charges with their ground state (80 atoms, 3×3×3 k-mesh, further k-points of its own for the field's response): 7.0 min on 16 vCPUs (AMD EPYC).", "pydefect, finite-size charge corrections, 8 runs: 2 to 3 s each on 4 vCPUs (AMD EPYC), summing to 19 s.", "Its runs, timed or not, include those on the perfect crystal, and the semilocal search for the defect's structures."]}}